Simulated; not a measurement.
{"formula": "MnRh3", "space_group": "Pm-3m", "property": "optical response and colour of a metal", "method": {"name": "r²SCAN", "program": "dft", "known_error": "In our tests on 21 metals, its reflectance near 633 nm missed the measured one by 4 percentage points in the median, but by 19 to 28 in copper, TiN and AuAl₂, and in an earlier test by 38 in VN."}, "notes": ["The spectrum is that of independent particles, without local fields or spin–orbit coupling. The free electrons' damping isn't calculated, but taken as 0.1 eV. The transitions between bands are smeared by 0.1 eV, and their lifetimes, which would smooth peaks and dips, are left out.", "A reflectance is a flat surface's at normal incidence, and the colour is that of its mirror reflection in daylight. They and ε are means over polarisations. The film is free-standing and has that mean ε, and the sunlight is AM1.5G. The sphere is far smaller than the wavelength, and a value for a range is a mean over photon energy. The dip is the lowest clear local minimum from 390 to 750 nm, and its place is only rough.", "These are the figures of the magnetic order that is given, and can change much with that order. The plasma energy and colour can be far off if the moments are false. Its magnetic order, with its orbitals, has less symmetry than the structure, and so adds to any difference between polarisations. Domains, or warmth, would average that part out.", "The lowest plasmon is taken as the first energy at which ε₁ rises through zero with an ε₂ under 2, or under 5 if that zero is sharp. The strongest peak of energy loss can lie far higher. Over 8 eV ε₁ often grazes zero, so the plasmon can be many eV wide, and another zero could have counted. Its energy hasn't been tested against measurement.", "The remaining notes are on the crystal's structure and ground state.", "r²SCAN can give a metal moments that are too large, or that the real one lacks, and can choose the wrong order."], "caution": "The crystal's structure or ground state is in some doubt; see the notes after the results.", "values": {"unscreened_plasma_energy_of_free_electrons_eV": 5.25, "polarisation_of_plasmon_and_onset": "in the direction in which the crystal conducts best", "lowest_plasmon_eV": 9.13, "interband_onset_eV": null, "reflectance_percent": {"450 nm": 67, "550 nm": 71, "633 nm": 75, "650 nm": 75}, "permittivity_at_633_nm": {"ε1": -23, "ε2": 30}, "dip_in_reflectance": {"wavelength_nm": 410, "reflectance_percent": 66}, "interband_ε2": {"0.5 eV": 160, "0.75 eV": 97, "1 eV": 76, "1.25 eV": 58, "1.5 eV": 44, "2 eV": 28, "3 eV": 19, "5 eV": 5.2}, "plasmonic_quality_−ε1/ε2_at_633_nm": 0.76, "colour_CIELAB": {"L*": 88, "a*": 2, "b*": 3, "C*": 4}, "sunlight_absorbed_by_an_opaque_piece_percent": 24, "daylight_through_a_10_nm_film_percent": 15, "width_of_hyperbolic_range_eV": null, "absorption_of_a_small_sphere_in_water_um2_per_um3": {"400 to 700 nm": 9.7, "700 to 1350 nm": 2.2}, "mean_interband_ε2_from_800_to_2500_nm": 80}, "structure": {"cell": {"a": 3.8}, "sites": [["Mn", "1a", 0, 0, 0], ["Rh", "3c", 0, 0.5, 0.5]], "relaxed_in": "r²SCAN", "starting_structure": "a calculated one, made by putting other elements into a structure from the Materials Project or the Crystallography Open Database and relaxing it with the learned potential PET-OMat"}, "ground_state": {"method": "r²SCAN", "program": "dft", "energy_above_hull_meV_per_atom": 6, "magnetic_order": "antiferromagnetic"}, "notes_on_the_results": {"notes": ["The free electrons' plasma energy is 5.25 eV (5.5 along a, 5.5 along b and 4.7 along c). The plasmon is given for light polarised in the direction in which the crystal conducts best. With the transitions between bands, the lowest plasmon lies at 9.13 eV, where that polarisation's ε₁ rises through zero and ε₂, with the free electrons' part, is 1.5.", "For light polarised in the direction in which the crystal conducts best, the ε₂ of the transitions between bands is already over 1 at 0.3 eV, the lowest energy that is looked at, so no onset is given. A clear window, in which it stays under 1 just above the plasmon, is looked for only where the plasmon lies under 5 eV.", "At 633 nm, depending on the polarisation, the reflectance runs from 74 to 76%, a contrast of 2 points.", "The absorption of a small sphere of it in water has no strong, clear peak between 0.5 and 5 eV, but rises to 97 μm² per μm³ by 5 eV. The sphere's plasmon needs ε₁ near −3.5 and a small ε₂.", "The order of its spins splits polarisations that the structure makes alike, so its contrast between polarisations and any hyperbolic range may owe something to that order, and aren't given as values.", "The remaining notes are on the crystal's structure and ground state.", "In its magnetic order, a distortion strains the crystal by up to 0.6%, which is averaged out in the structure that is given."]}, "run_times": {"this_property": ["r²SCAN single point with independent-particle optics (8 atoms, 810 k-points, 405-point k-mesh for the optics, 143 bands, k·p interpolation between the k-points, spin-polarised): 3.0 min on 4 vCPUs (AMD EPYC)."]}}